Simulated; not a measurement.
{"formula": "LiGaCl4", "space_group": "P2_1/c", "property": "effective masses", "method": {"name": "r²SCAN without spin–orbit coupling or phonons, as the bare bands' conductivity masses, averaged over each edge's carriers at 300 K", "program": "The DFT code and BoltzTraP2 26.3.1", "known_error": "We have no test on bands as narrow as its holes', whose masses depend strongly on the functional, and whose real carriers often hop as small polarons, while in our tests the electrons' masses of 12 semiconductors were 8% off HSE06's."}, "notes": ["A carrier's mass is the harmonic mean over directions.", "The distance to the next band is the least at one k-point, among the states within 0.1 eV of the edge.", "The remaining notes are on the crystal's structure and ground state.", "The gap of a halide in r²SCAN is typically 25 to 35% too narrow, by our tests."], "structure": {"cell": {"a": 7.026, "b": 6.546, "c": 12.919, "beta": 92.95}, "sites": [["Li", "4e", 0.1488, 0.019, 0.3683], ["Ga", "4e", 0.2987, 0.1734, 0.6021], ["Cl", "4e", 0.0699, 0.1894, 0.1903], ["Cl", "4e", 0.1871, 0.6358, 0.0674], ["Cl", "4e", 0.3096, 0.1819, 0.9509], ["Cl", "4e", 0.432, 0.6767, 0.8086]], "relaxed_in": "r²SCAN", "starting_structure": "a calculated one from the Materials Project"}, "values": {"electron_mass_mₑ": 0.74, "electron_masses_by_direction_mₑ": {"at 9° from the normal to the bc plane": 0.56, "at 9° from c": 0.88, "along b": 0.89}, "electron_density_of_states_mass_mₑ": 0.72, "effective_density_of_conduction_states_at_300_K_per_cm3": 1.5e+19, "conduction_bottom_at": "Γ", "distance_to_the_next_conduction_band_eV": 0.26, "hole_mass_mₑ": 7.3, "hole_masses_by_direction_mₑ": {"at 16° from the normal to the bc plane": 5.3, "along b": 6.3, "at 16° from c": 15}, "hole_density_of_states_mass_mₑ": 8.1, "effective_density_of_valence_states_at_300_K_per_cm3": 5.8e+20, "valence_top_at": "Γ", "distance_to_the_next_valence_band_eV": 0.0}, "ground_state": {"method": "r²SCAN", "program": "dft", "energy_above_hull_meV_per_atom": 0, "magnetic_order": "none"}, "run_times": {"this_property": ["r²SCAN single point with band energies, 6 runs (24 atoms, 18 k-points): from 9 s (bands at 12 k-points) to 57 s (bands at 206 k-points) on 16 vCPUs (AMD EPYC), summing to 3.4 min.", "BoltzTraP2, band interpolation and Boltzmann transport (24 atoms, 17 bands, 469 irreducible k-points): 15 s on 4 vCPUs (Intel Xeon).", "Together these used 55 vCPU-minutes."]}}